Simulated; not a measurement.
{"formula": "BaMgS2", "space_group": "Cmcm", "property": "band gap", "method": {"name": "HSE06, without phonons or spin–orbit coupling, but for the values that name the coupling", "program": "dft", "known_error": "In our tests on 150 semiconductors to which it gave 1 to 4 eV, HSE06 missed the measured gap by 0.3 eV on average, and was up to about 1 eV too narrow in ionic ones."}, "notes": ["Coordinates of k are in the reciprocal axes of the conventional cell."], "structure": {"cell": {"a": 4.136, "b": 14.124, "c": 7.123}, "sites": [["Ba", "4c", 0, 0.3798, 0.25], ["Mg", "4c", 0, 0.1153, 0.25], ["S", "4a", 0, 0, 0], ["S", "4c", 0, 0.7077, 0.25]], "relaxed_in": "r²SCAN+rVV10", "starting_structure": "a calculated one, made by putting other elements into a structure from the Materials Project or the Crystallography Open Database and relaxing it with the learned potential PET-OMat"}, "values": {"band_gap_eV": 3.22, "gap_type": "indirect", "valence_top_at": "Γ", "conduction_bottom_at": "zone-boundary point k = (0, 1, 0)", "least_direct_gap_eV": 3.36, "least_direct_gap_at": "zone-boundary point k = (0, 1, 0)", "band_gap_with_spin_orbit_eV": 3.22}, "ground_state": {"method": "r²SCAN+rVV10", "program": "dft", "energy_above_hull_meV_per_atom": 23, "band_gap_eV": 2.64, "magnetic_order": "none"}, "notes_on_the_results": {"notes": ["Spin–orbit coupling doesn't change the gap in r²SCAN on this structure, and so is taken not to change HSE06's.", "The remaining notes are on the crystal's structure and ground state.", "Another structure of this formula, one from OQMD in space group Pmmn, lies 5 meV per atom below the crystal."]}, "run_times": {"this_property": ["HSE06 single point (8 atoms, 48 k-points): 10 s on 16 vCPUs (AMD EPYC).", "r²SCAN single point, 2 runs (8 atoms): 6 s (48 k-points) and 9 s (192 k-points) on 4 vCPUs (AMD EPYC).", "r²SCAN single point with band energies, 2 runs (8 atoms, 48 k-points): 5 s (bands at 8 k-points) and 13 s (bands at 71 k-points) on 4 vCPUs (AMD EPYC).", "r²SCAN+SOC single point with band energies (8 atoms, 48 k-points, with a search for the band edges over many further k-points): 8 s on 16 vCPUs (AMD EPYC).", "Together these used 7.0 vCPU-minutes.", "Of these, the runs added for a study of the band edges with spin–orbit coupling (methods run: r²SCAN, r²SCAN+SOC) used 4.3 vCPU-minutes.", "A calculation may also rest on runs that weren't added for it."]}}